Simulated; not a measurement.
{"formula": "HgZn3S4", "space_group": "Pmn2_1", "property": "dielectric response", "method": {"name": "r²SCAN perturbation theory, at 0 K", "program": "dft", "known_error": "In our tests against measurements, in r²SCAN, electronic permittivities of main-group and closed-shell compounds were typically 4% too high (65 crystals), and static ones under 20 were 4% off (85, mostly measured at room temperature)."}, "notes": ["The indices and the reflectance, at normal incidence, hold well below the gap and above the vibrations, and the polarisability is by Clausius and Mossotti's relation. A single permittivity is a mean over directions, and the single index and the reflectance follow from the mean electronic permittivity. The principal indices are listed lowest first, and the birefringence is their spread.", "Tensors have x along a and y in the plane of a and b, and a Born tensor is that of the atom at its site's listed position, with a row for each direction of the field. An element's sites are numbered in the structure's order.", "The listed frequencies are harmonic, at Γ and transverse, with each degenerate set given once. Stability away from Γ wasn't calculated.", "The static permittivity is for a cell that keeps its shape, so it leaves out any part from a piezoelectric strain.", "The values leave out spin–orbit coupling.", "The remaining notes are on the crystal's structure and ground state.", "The gap in r²SCAN is typically 20 to 30% too narrow, by our tests."], "caution": "Some of these results are doubtful; see the notes after them.", "structure": {"cell": {"a": 7.788, "b": 6.739, "c": 6.4}, "sites": [["Hg", "2a", 0, 0.1646, 0], ["Zn", "2a", 0, 0.8254, 0.495], ["Zn", "4b", 0.2494, 0.3358, 0.4933], ["S", "2a", 0, 0.1605, 0.3981], ["S", "2a", 0, 0.8086, 0.86], ["S", "4b", 0.2352, 0.657, 0.3584]], "relaxed_in": "r²SCAN", "starting_structure": "a calculated one from the Alexandria database"}, "values": {"static_permittivity": 10.4, "electronic_permittivity": 6.01, "ionic_permittivity": 4.38, "refractive_index": 2.45, "principal_refractive_indices": [2.433, 2.45, 2.473], "birefringence": 0.041, "reflectance_below_the_gap": 0.177, "electronic_polarisability_Å3_per_formula_unit": 25.1, "static_permittivity_tensor": [[10.3, 0, 0], [0, 10.1, 0], [0, 0, 10.9]], "electronic_permittivity_tensor": [[6.0, 0, 0], [0, 5.92, 0], [0, 0, 6.12]], "born_charges_e": [{"site": "Hg", "mean": 2.43, "tensor": [[2.4, 0, 0], [0, 2.36, 0.02], [0, 0.01, 2.54]]}, {"site": "Zn1", "mean": 2.01, "tensor": [[1.99, 0, 0], [0, 1.96, 0.17], [0, -0.16, 2.08]]}, {"site": "Zn2", "mean": 2.03, "tensor": [[2.0, 0.12, -0.17], [-0.15, 2.01, -0.08], [0.17, 0.09, 2.09]]}, {"site": "S1", "mean": -2.1, "tensor": [[-2.04, 0, 0], [0, -2.09, -0.01], [0, 0.01, -2.16]]}, {"site": "S2", "mean": -2.11, "tensor": [[-2.05, 0, 0], [0, -2.07, -0.04], [0, 0.01, -2.22]]}, {"site": "S3", "mean": -2.15, "tensor": [[-2.14, -0.07, -0.02], [0.04, -2.09, -0.02], [0.02, 0.01, -2.21]]}], "infrared_active_frequencies_cm-1": [40, 48, 55, 64, 64, 81, 93, 94, 107, 110, 152, 163, 167, 172, 176, 182, 245, 246, 246, 252, 259, 275, 284, 286, 290, 295, 297, 299, 310, 316, 318, 321, 327, 331, 333], "permittivity_that_each_adds": [0.0, 0.0, 0.21, 0.23, 0.29, 0.0, 0.01, 0.0, 0.02, 0.0, 0.01, 0.01, 0.05, 0.0, 0.0, 0.0, 1.17, 0.97, 0.98, 0.01, 0.01, 0.01, 0.15, 0.1, 0.0, 0.04, 0.01, 0.01, 0.0, 0.0, 0.05, 0.0, 0.03, 0.0, 0.01], "other_optical_frequencies_cm-1": [38, 67, 90, 102, 144, 242, 272, 294, 307, 320], "highest_polar_longitudinal_frequency_cm-1": 340}, "ground_state": {"method": "r²SCAN", "program": "dft", "energy_above_hull_meV_per_atom": 16, "magnetic_order": "none"}, "notes_on_the_results": {"notes": ["The k-mesh may be coarse for the vibrations. It wasn't refined further, since a small error in their forces would change the static permittivity by under 4%.", "Of the 4.38 that the ions add to the mean permittivity, 1.17 comes from the vibration at 245 cm⁻¹ (kinetic energy 73% S and 24% Zn), 0.98 from that at 246 cm⁻¹ (75% S and 23% Zn) and 0.97 from that at 246 cm⁻¹ (71% S and 27% Zn). The lowest vibration that adds 0.1 or more is at 55 cm⁻¹ (49% Hg, 37% Zn and 14% S), and adds 0.21. The polar vibrations' mean frequency, weighted by what each adds and taken over inverse squares, is 129 cm⁻¹.", "The lowest optical vibration's kinetic energy is 83% Hg, and the highest one's 93% S."]}, "run_times": {"this_property": ["r²SCAN DFPT Γ-point phonons, permittivity and Born charges with their ground state (16 atoms, 48 k-points, further k-points of its own for the field's response): 1.8 min on 16 vCPUs (AMD EPYC)."]}}